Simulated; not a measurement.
{"series": "Capture at the levels of H_i in θ-Al₂O₃", "what_changes": "the charge", "about": "These values are gathered from the members' own records, and the series may have further members that aren't given here. A pair of members is compared in the methods that have both. The methods disagree on it if two put it in opposite orders, each by more than any stated margin, and it's otherwise too close to tell if one is within that margin. Signs are counted likewise. A percentage is null where the mean size is within the margin. Agreement between methods doesn't show that they're right.", "quantities": [{"quantity": "the level above the valence band, in eV", "methods_and_checks": ["DFT, in supercells of 120 to 224 sites, with the screened hybrid HSE06, r²SCAN with 1/ε∞ of exact exchange (DD-r²SCAN), the middle-range hybrid HISS and plain r²SCAN. Each has its own band edges and its own curves, along the line between the two charges' minima. A small v is a vacancy. HSE06's levels passed their lab check, missing 55 measured ones, mostly in Si, Ge and GaN, by 0.13 eV on average (10% of the gap), while HISS's and r²SCAN's failed it. HSE06's differences within a host missed by 0.14 eV, nearly their own mean size, its only three in oxides were about 0.4 eV too shallow, and no gate oxide or silicon nitride was checked."], "members": [{"member": "(+1/0)", "note": "0 is never the stable charge.", "HSE06": 5.42, "DD-r²SCAN": 6.56, "HISS": 6.21, "r²SCAN": 4.41}, {"member": "(0/-1)", "note": "0 is never the stable charge.", "HSE06": 3.27, "DD-r²SCAN": 4.44, "HISS": 3.89, "r²SCAN": 2.51}], "agreement": {"margin": 0.03, "all methods": {"on_each_member's_sign": {"agree": 2, "disagree": 0}, "on_each_pair's_order": {"disagree": 0}}, "DD-r²SCAN against HSE06": {"on_each_member's_sign": {"agree": 2, "disagree": 0}, "on_each_pair's_order": {"disagree": 0}, "mean_difference": 1.16, "mean_absolute_difference_as_percent_of_the_mean_size": 26.6, "mean_absolute_difference_in_changes_between_members_as_percent_of_their_mean_size": 1.4}, "HISS against HSE06": {"on_each_member's_sign": {"agree": 2, "disagree": 0}, "on_each_pair's_order": {"disagree": 0}, "mean_difference": 0.705, "mean_absolute_difference_as_percent_of_the_mean_size": 16.2, "mean_absolute_difference_in_changes_between_members_as_percent_of_their_mean_size": 7.9}, "r²SCAN against HSE06": {"on_each_member's_sign": {"agree": 2, "disagree": 0}, "on_each_pair's_order": {"disagree": 0}, "mean_difference": -0.885, "mean_absolute_difference_as_percent_of_the_mean_size": 20.4, "mean_absolute_difference_in_changes_between_members_as_percent_of_their_mean_size": 11.6}}}, {"quantity": "the mean of the two charges' relaxation energies, in eV", "methods_and_checks": ["DFT, in supercells of 120 to 224 sites, with the screened hybrid HSE06, r²SCAN with 1/ε∞ of exact exchange (DD-r²SCAN), the middle-range hybrid HISS and plain r²SCAN. Each has its own band edges and its own curves, along the line between the two charges' minima. A small v is a vacancy. These missed their lab check: 20 in HSE06, mostly in GaN, were too large by 0.17 eV on average (53% of their mean), as an offset and not a factor, though changes within a host were good to 28%."], "members": [{"member": "(+1/0)", "note": "0 is never the stable charge. HSE06's, DD-r²SCAN's, HISS's and r²SCAN's rest on an extended curve.", "HSE06": 3.5, "DD-r²SCAN": 3.68, "HISS": 3.91, "r²SCAN": 3.41}, {"member": "(0/-1)", "note": "0 is never the stable charge.", "HSE06": 2.45, "DD-r²SCAN": 2.66, "HISS": 2.67, "r²SCAN": 2.31}], "agreement": {"margin": 0.03, "all methods": {"on_each_member's_sign": {"agree": 2, "disagree": 0}, "on_each_pair's_order": {"disagree": 0}}, "DD-r²SCAN against HSE06": {"on_each_member's_sign": {"agree": 2, "disagree": 0}, "on_each_pair's_order": {"disagree": 0}, "mean_difference": 0.195, "mean_absolute_difference_as_percent_of_the_mean_size": 6.6, "mean_absolute_difference_in_changes_between_members_as_percent_of_their_mean_size": 2.9}, "HISS against HSE06": {"on_each_member's_sign": {"agree": 2, "disagree": 0}, "on_each_pair's_order": {"disagree": 0}, "mean_difference": 0.315, "mean_absolute_difference_as_percent_of_the_mean_size": 10.6, "mean_absolute_difference_in_changes_between_members_as_percent_of_their_mean_size": 18.1}, "r²SCAN against HSE06": {"on_each_member's_sign": {"agree": 2, "disagree": 0}, "on_each_pair's_order": {"disagree": 0}, "mean_difference": -0.115, "mean_absolute_difference_as_percent_of_the_mean_size": 3.9, "mean_absolute_difference_in_changes_between_members_as_percent_of_their_mean_size": 4.8}}}, {"quantity": "the classical barrier to capturing an electron, in eV, where the level is in the gap and the curves give one under 2.5", "methods_and_checks": ["DFT, in supercells of 120 to 224 sites, with the screened hybrid HSE06, r²SCAN with 1/ε∞ of exact exchange (DD-r²SCAN), the middle-range hybrid HISS and plain r²SCAN. Each has its own band edges and its own curves, along the line between the two charges' minima. A small v is a vacancy. These missed their lab check: half of 16 in HSE06 were 0.12 to 2.3 eV where the measured activation energy is under 0.09, so a high one doesn't show that the real capture is slow."], "members": [{"member": "(+1/0)", "note": "0 is never the stable charge. HSE06's, DD-r²SCAN's, HISS's and r²SCAN's rest on an extended curve.", "DD-r²SCAN": 0.08}, {"member": "(0/-1)", "note": "0 is never the stable charge. HSE06's and r²SCAN's rest on an extended curve.", "HSE06": 0.02, "HISS": 0.07, "r²SCAN": 0.01}]}, {"quantity": "the classical barrier to capturing a hole, in eV, where the level is in the gap and the curves give one under 2.5", "methods_and_checks": ["DFT, in supercells of 120 to 224 sites, with the screened hybrid HSE06, r²SCAN with 1/ε∞ of exact exchange (DD-r²SCAN), the middle-range hybrid HISS and plain r²SCAN. Each has its own band edges and its own curves, along the line between the two charges' minima. A small v is a vacancy. These missed their lab check: half of 16 in HSE06 were 0.12 to 2.3 eV where the measured activation energy is under 0.09, so a high one doesn't show that the real capture is slow."], "members": [{"member": "(+1/0)", "note": "0 is never the stable charge.", "r²SCAN": 0.02}, {"member": "(0/-1)", "note": "0 is never the stable charge. HISS's and r²SCAN's rest on an extended curve.", "r²SCAN": 0.06}]}]}